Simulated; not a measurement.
{"formula": "K3LiNp2Te6", "space_group": "C2/m", "property": "Mössbauer parameters", "of": {"nucleus": "237Np"}, "method": {"name": "r²SCAN+rVV10", "program": "dft", "known_error": "In our tests its isomer shifts missed 6 measured ones by 6 mm/s on average, of a range of 92."}, "notes": ["The parameters are for atoms at rest. They are calculated with harder PAW data than usual. Velocities are for the γ ray of 59.54 keV. The coupling is eQVzz, for the ground level's tabulated quadrupole moment Q of +3886 mb (Stone, IAEA, INDC(NDS)-0833, 2021).", "The isomer shift is against NpAl₂, from the density at the nucleus by a straight line that is fitted to the measured shifts of 6 sites. So few sites, of which only one is in a metal, make the known error itself unsure. The one of Np(VI) was missed by 16 mm/s when it was left out of the fit. We haven't compared this nucleus's calculated couplings with measured ones.", "Spin–orbit coupling is left out, which can move the gradients at and beside Np and Te. In our tests it moved some heavy elements' by next to nothing, and Bi's in Bi₂Se₃ by over half.", "The gradients are those of the magnetic state, whose order, uneven filling of the orbitals or slight distortion can give a site a gradient or an asymmetry that the structure's symmetry forbids.", "A range runs over a site's atoms, which the magnetic state makes differ.", "The remaining notes are on the crystal's structure and ground state.", "A partly filled 5f shell has several states in r²SCAN, and a calculation can end in one that is up to 0.1 eV per atom above the lowest, with another gap and another ranking of the magnetic orders.", "The ground state's moments on neptunium are the spins alone, without the orbital moments that spin–orbit coupling brings. The real moments on neptunium, and their order, may be quite different, or they may vanish.", "With moments on an open 5f shell, the gap in r²SCAN+rVV10 was typically one to two thirds of HSE06's in our tests, both without spin–orbit coupling, which may narrow them.", "r²SCAN+rVV10 can choose the wrong magnetic order, or give one to a crystal that really has none."], "structure": {"cell": {"a": 7.777, "b": 13.465, "c": 8.438, "beta": 107.8}, "sites": [["K", "2a", 0, 0, 0], ["K", "4g", 0, 0.338, 0], ["Li", "2d", 0, 0.5, 0.5], ["Np", "4h", 0, 0.1673, 0.5], ["Te", "4i", 0.2282, 0, 0.7068], ["Te", "8j", 0.2408, 0.3292, 0.7096]], "relaxed_in": "r²SCAN+rVV10", "starting_structure": "a calculated one from the Alexandria database"}, "values": {"sites": {"Np": {"isomer_shift_mm_per_s": {"from": 4, "to": 7}, "quadrupole_coupling_mm_per_s": null}}}, "ground_state": {"method": "r²SCAN+rVV10", "program": "dft", "energy_above_hull_meV_per_atom": 18, "magnetic_order": "antiferromagnetic"}, "notes_on_the_results": {"notes": ["At Np the calculation gives a quadrupole coupling eQVzz of +10.75 mm/s, from Vzz = +5.49 at 56° to its shortest bond (to Te) and η = 0.24, with Vzz in 10²¹ V/m².", "No quadrupole coupling is given as a value, since the f shell may be partly filled, and this calculation can't be relied on for which of its orbitals are filled.", "No hyperfine field is given, since at Np it usually comes mostly from the 5f electrons' orbital moment, which needs spin–orbit coupling."]}, "run_times": {"this_property": ["r²SCAN+rVV10 single point with electric field gradients (24 atoms, 60 k-points, spin-polarised, 800 eV cutoff): 21 min on 32 vCPUs (Intel Xeon)."]}}